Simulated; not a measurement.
{"formula": "Fe4(OH)12·H2O", "space_group": "P1", "property": "altermagnetism and spin splitting", "method": {"name": "r²SCAN+U (U = 2.5 eV on Fe)", "program": "dft", "known_error": "Its classing of a given order agreed with a second analysis for all 137 antiferromagnets in our tests, so it is as sure as the calculated order and structure."}, "notes": ["The remaining notes are on the crystal's structure and ground state.", "In our tests on oxides, the gap in r²SCAN with a U missed measured ones by 0.5 eV on average, and was about as often too wide as too narrow.", "r²SCAN+U can choose the wrong magnetic order, or give one to a crystal that really has none."], "structure": {"cell": {"a": 6.641, "b": 6.641, "c": 6.652, "alpha": 108.9, "beta": 110.03, "gamma": 109.38}, "sites": [["Fe", "1a", 0, 0, 0], ["Fe", "1a", 0.0019, 0.5086, 0.5059], ["Fe", "1a", 0.4943, 0, 0.498], ["Fe", "1a", 0.4979, 0.5049, 0.0006], ["O", "1a", 0.1779, 0.4981, 0.8188], ["O", "1a", 0.1799, 0.8626, 0.1805], ["O", "1a", 0.3268, 0.2946, 0.1157], ["O", "1a", 0.3279, 0.7288, 0.5589], ["O", "1a", 0.3631, 0.1869, 0.6809], ["O", "1a", 0.4946, 0.9894, 0.0087], ["O", "1a", 0.6289, 0.814, 0.3261], ["O", "1a", 0.6814, 0.6862, 0.8743], ["O", "1a", 0.6833, 0.3215, 0.5063], ["O", "1a", 0.8142, 0.1343, 0.8251], ["O", "1a", 0.8188, 0.5009, 0.1852], ["O", "1a", 0.9937, 0.8202, 0.6866], ["O", "1a", 0.9976, 0.1893, 0.3136], ["H", "1a", 0.0498, 0.364, 0.8126], ["H", "1a", 0.1288, 0.1929, 0.4452], ["H", "1a", 0.1965, 0.7504, 0.0558], ["H", "1a", 0.2369, 0.0591, 0.6826], ["H", "1a", 0.3995, 0.8427, 0.7404], ["H", "1a", 0.4446, 0.1131, 0.05], ["H", "1a", 0.4426, 0.3477, 0.2854], ["H", "1a", 0.5538, 0.6755, 0.7343], ["H", "1a", 0.6712, 0.0708, 0.1127], ["H", "1a", 0.7008, 0.4476, 0.6492], ["H", "1a", 0.7567, 0.9408, 0.3261], ["H", "1a", 0.8114, 0.2611, 0.9502], ["H", "1a", 0.8529, 0.8077, 0.5567], ["H", "1a", 0.948, 0.6322, 0.1888]], "relaxed_in": "r²SCAN+U (U = 2.5 eV on Fe)", "starting_structure": "a calculated one from the Alexandria database"}, "values": {"is_altermagnet": false, "largest_spin_moment_within_a_sphere_μB": 4.03}, "ground_state": {"method": "r²SCAN+U", "program": "dft", "energy_above_hull_meV_per_atom": 42, "magnetic_order": "antiferromagnetic"}, "notes_on_the_results": {"notes": ["In the calculated order, spins are opposed in all of the Fe1–Fe3 pairs at 3.78 Å and in all of the Fe2–Fe4 pairs at 3.79 Å. An element's sites are numbered as they come in the structure. The real crystal's pattern can be another.", "It isn't an altermagnet, since a translation takes one spin's atoms to the other's, which makes the two spins' bands the same at every k-point. None of the orders that were searched is one."]}}